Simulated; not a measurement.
{"formula": "Rb2Co(SeO4)2·6H2O", "space_group": "P2_1/c", "property": "electric field gradients and quadrupole couplings", "method": {"name": "r²SCAN+U (U = 2.3 eV on Co)", "program": "dft", "known_error": "In our tests on 74 crystals, none a known magnet or with a U, 83 quadrupole couplings lay typically 10% from the measured ones, but small ones can be far off, and in four salts with nearly degenerate d orbitals Fe's Mössbauer splittings were mostly 1.6 to 3 times too large."}, "notes": ["The gradients are for atoms at rest. Vzz is the tensor's principal value of largest size. A coupling is the size of eQVzz/h, for the isotope's tabulated quadrupole moment Q (Stone, IAEA, INDC(NDS)-0833, 2021). A site's number counts its element's sites in the structure's order.", "The gradients are those of the magnetic state, whose order, uneven filling of the orbitals or slight distortion can give a site a gradient or an asymmetry that the structure's symmetry forbids. Where it makes a site's atoms differ, the largest is given. An NQR line leaves out the hyperfine field of that order, which would split it.", "Our tests had no ²H. Where water or a CH₃, NH₃ or NH₄ group turns, a measured coupling is an average, and can be far smaller.", "The remaining notes are on the crystal's structure and ground state.", "In our tests on oxides, the gap in r²SCAN with a U missed measured ones by 0.5 eV on average, and was about as often too wide as too narrow.", "r²SCAN+U can choose the wrong magnetic order, or give one to a crystal that really has none."], "caution": "Some of these results are doubtful; see the notes after them.", "values": {"sites": {"Rb": {"Vzz_1e21_V_per_m2": 1.98, "asymmetry": 0.66, "isotope": "87Rb", "quadrupole_coupling_size_MHz": 6.4, "highest_NQR_line_MHz": 3.43}, "Co": {"Vzz_1e21_V_per_m2": 10.5, "asymmetry": 0.35, "Vzz_axis": "at 58° to its shortest bond (to O)", "isotope": "59Co", "quadrupole_coupling_size_MHz": 106, "highest_NQR_line_MHz": 22.5}, "H1": {"Vzz_1e21_V_per_m2": 3.26, "asymmetry": 0.11, "isotope": "2H", "quadrupole_coupling_size_MHz": 0.225, "highest_NQR_line_MHz": 0.175}, "H2": {"Vzz_1e21_V_per_m2": 3.17, "asymmetry": 0.12, "isotope": "2H", "quadrupole_coupling_size_MHz": 0.219, "highest_NQR_line_MHz": 0.171}, "H3": {"Vzz_1e21_V_per_m2": 3.45, "asymmetry": 0.11, "isotope": "2H", "quadrupole_coupling_size_MHz": 0.238, "highest_NQR_line_MHz": 0.185}, "H4": {"Vzz_1e21_V_per_m2": 3.32, "asymmetry": 0.11, "isotope": "2H", "quadrupole_coupling_size_MHz": 0.229, "highest_NQR_line_MHz": 0.179}, "H5": {"Vzz_1e21_V_per_m2": 3.24, "asymmetry": 0.13, "isotope": "2H", "quadrupole_coupling_size_MHz": 0.224, "highest_NQR_line_MHz": 0.175}, "H6": {"Vzz_1e21_V_per_m2": 3.28, "asymmetry": 0.13, "isotope": "2H", "quadrupole_coupling_size_MHz": 0.227, "highest_NQR_line_MHz": 0.178}, "Se": {"Vzz_1e21_V_per_m2": -1.53, "asymmetry": 0.76}, "O1": {"Vzz_1e21_V_per_m2": -12.4, "asymmetry": 0.77, "isotope": "17O", "quadrupole_coupling_size_MHz": 7.67, "highest_NQR_line_MHz": 2.11}, "O2": {"Vzz_1e21_V_per_m2": 17.0, "asymmetry": 0.09, "isotope": "17O", "quadrupole_coupling_size_MHz": 10.5, "highest_NQR_line_MHz": 3.14}, "O3": {"Vzz_1e21_V_per_m2": -12.7, "asymmetry": 0.81, "isotope": "17O", "quadrupole_coupling_size_MHz": 7.87, "highest_NQR_line_MHz": 2.15}, "O4": {"Vzz_1e21_V_per_m2": 17.3, "asymmetry": 0.06, "isotope": "17O", "quadrupole_coupling_size_MHz": 10.7, "highest_NQR_line_MHz": 3.21}, "O5": {"Vzz_1e21_V_per_m2": -13.1, "asymmetry": 0.66, "isotope": "17O", "quadrupole_coupling_size_MHz": 8.14, "highest_NQR_line_MHz": 2.28}, "O6": {"Vzz_1e21_V_per_m2": 16.9, "asymmetry": 0.1, "isotope": "17O", "quadrupole_coupling_size_MHz": 10.5, "highest_NQR_line_MHz": 3.13}, "O7": {"Vzz_1e21_V_per_m2": 16.9, "asymmetry": 0.07, "isotope": "17O", "quadrupole_coupling_size_MHz": 10.5, "highest_NQR_line_MHz": 3.13}}}, "structure": {"cell": {"a": 6.372, "b": 12.54, "c": 9.337, "beta": 104.7}, "sites": [["Rb", "4e", 0.3377, 0.1583, 0.6345], ["Co", "2a", 0, 0, 0], ["H", "4e", 0.0105, 0.6852, 0.6472], ["H", "4e", 0.0765, 0.5952, 0.7673], ["H", "4e", 0.092, 0.1239, 0.2447], ["H", "4e", 0.3133, 0.0862, 0.2128], ["H", "4e", 0.3287, 0.6391, 0.5264], ["H", "4e", 0.333, 0.5593, 0.3981], ["Se", "4e", 0.2733, 0.636, 0.0935], ["O", "4e", 0.0195, 0.1108, 0.8311], ["O", "4e", 0.0414, 0.6787, 0.122], ["O", "4e", 0.1644, 0.1095, 0.1659], ["O", "4e", 0.2308, 0.5656, 0.9406], ["O", "4e", 0.2913, 0.5658, 0.4921], ["O", "4e", 0.4017, 0.5599, 0.2326], ["O", "4e", 0.4304, 0.739, 0.0845]], "relaxed_in": "r²SCAN+U (U = 2.3 eV on Co)", "starting_structure": "a measured one from the Crystallography Open Database"}, "ground_state": {"method": "r²SCAN+U", "program": "dft", "energy_above_hull_meV_per_atom": 0, "magnetic_order": "ferromagnetic", "kind_of_order_is_decided_in_this_method": false}, "notes_on_the_results": {"notes": ["By Löwdin's projections, Co's d orbitals hold 7.21 electrons, and dxy + dx²−y² − (dxz + dyz)/2 − dz² is +0.37, with z along the axis of Vzz. These counts move charge from anions to cations, so they compare only between sites with like neighbours, and to about 0.03 electron. A positive imbalance makes Vzz more positive, but uneven p orbitals, which aren't counted, often outweigh it.", "Where the asymmetry is near 1, Vzz's sign and axis say little.", "The remaining notes are on the crystal's structure and ground state.", "The magnetic order is undecided, since the lowest states are too close to rank with confidence.", "The electrons with a U may settle in several states, and this is the lowest that a search found in this cell."]}, "run_times": {"this_property": ["r²SCAN+U single point with electric field gradients (62 atoms, 63 k-points, spin-polarised): 2.2 min on 16 vCPUs (Intel Xeon).", "r²SCAN+U single point (62 atoms, 63 k-points, spin-polarised): 2.1 min on 16 vCPUs (AMD EPYC).", "Together these used 69 vCPU-minutes."]}}